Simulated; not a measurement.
{"formula": "La2PdSb2", "space_group": "P6_3mc", "property": "plasma frequency and Fermi velocity", "method": {"name": "r²SCAN+rVV10", "program": "The DFT code and BoltzTraP2 26.3.1", "known_error": "In our tests on 28 metals, its plasma frequencies missed the measured ones by 13% in the median and were mostly too high, most of all in the magnets Fe and FeSn, at 1.7 and 2.6 times the measured."}, "notes": ["BoltzTraP2 interpolated the bands from 1029 irreducible k-points. The sums over the Fermi surface are at 300 K, without spin–orbit coupling. The plasma frequency is Drude's, unscreened. All electrons are taken to have one mean free path λ, which isn't calculated. Correlations that make electrons heavier are left out."], "caution": "Some of these results are doubtful; see the notes after them.", "structure": {"cell": {"a": 4.62, "c": 15.713}, "sites": [["La", "2b", "1/3", "2/3", 0], ["La", "2b", "1/3", "2/3", 0.2598], ["Pd", "2a", 0, 0, 0.1252], ["Sb", "2a", 0, 0, 0.3805], ["Sb", "2b", "1/3", "2/3", 0.632]], "relaxed_in": "r²SCAN+rVV10", "starting_structure": "a calculated one, made by putting other elements into a structure from the Materials Project or the Crystallography Open Database and relaxing it with the learned potential PET-OMat"}, "values": {"plasma_frequency_eV": 0.84, "rms_fermi_velocity_1e5_m_per_s": 2.64, "resistivity_times_mean_free_path_1e-16_ohm_m2": 218, "lowest_plasma_frequency_eV": 0.51, "highest_plasma_frequency_eV": 0.97, "resistivity_times_mean_free_path_along_best_axis_1e-16_ohm_m2": 173, "resistivity_times_mean_free_path_along_worst_axis_1e-16_ohm_m2": 454}, "ground_state": {"method": "r²SCAN+rVV10", "program": "dft", "energy_above_hull_meV_per_atom": 1, "magnetic_order": "none"}, "notes_on_the_results": {"notes": ["The plasma frequency is 0.97 eV in the ab plane and 0.51 along c, with a root mean square of 0.84. On their own k-mesh, these sums have 0.11 states per eV and atom at the Fermi level.", "The resistivity times λ is 173 × 10⁻¹⁶ Ω m² in the ab plane and 454 along c, with a harmonic mean of 218.", "In this method it has few carriers, whose number rests on a slight overlap of the bands, so these figures are only rough.", "The remaining notes are on the crystal's structure and ground state.", "The ground state's bands, in r²SCAN+rVV10, touch or overlap only slightly, and that functional can close a real gap."]}, "run_times": {"this_property": ["r²SCAN+rVV10 single point with band energies, 9 runs (10 atoms, 243 k-points): from 10 s (bands at 28 k-points) to 67 s (bands at 1,029 k-points) on 16 vCPUs (AMD EPYC), summing to 6.0 min.", "BoltzTraP2, band interpolation and Boltzmann transport, 5 runs (10 atoms, 6 bands): from 3 s (28 irreducible k-points) to 13 s (1,029 irreducible k-points) on 4 vCPUs (AMD EPYC), summing to 29 s.", "Together these used 97 vCPU-minutes."]}}